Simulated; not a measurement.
{"formula": "Cs2EuBr2Cl2", "space_group": "I4/mmm", "property": "refractive index and optical absorption", "method": {"name": "r²SCAN+rVV10 by independent particles, moved to HSE06's gap, without excitons, local fields, phonons or spin–orbit coupling", "program": "dft", "known_error": "We have no test on magnets, and in our tests on 54 other crystals with direct gaps over 1.2 eV, it missed the refractive index measured below the gap by 3% on average."}, "notes": ["The onsets share the error of HSE06's gap. In our tests on three rock-salt chalcogenides of divalent europium, HSE06's gap was 1 to 1.5 eV narrower than the measured one, and we have no test on its other compounds.", "The remaining notes are on the crystal's structure and ground state.", "r²SCAN can make the volume of a compound of divalent Eu 5% too small.", "r²SCAN puts europium's filled 4f states too high, so the real gap may be much wider than r²SCAN's.", "r²SCAN+rVV10 can choose the wrong magnetic order, or give one to a crystal that really has none."], "caution": "Some of these results are doubtful; see the notes after them.", "values": {"refractive_index_at_long_wavelengths": 1.64, "electronic_permittivity": 2.68, "refractive_index_at_589_nm": 1.67, "refractive_index_at_589_nm_by_polarisation": {"across c": 1.67, "along c": 1.66}, "birefringence_at_long_wavelengths": 0.0, "birefringence_at_589_nm": 0.009, "abbe_number": 22, "onset_of_direct_absorption_at_1_per_μm_eV": 3.04, "onset_above_band_gap_eV": 0.03, "onset_of_direct_absorption_at_10_per_μm_eV": 3.79, "direct_absorption_at_589_nm_per_μm": 0, "efficiency_of_an_ideal_solar_cell_0.5_μm_thick_by_direct_absorption_percent": 3.8}, "structure": {"cell": {"a": 5.543, "c": 18.004}, "sites": [["Cs", "4e", 0, 0, 0.3622], ["Eu", "2a", 0, 0, 0], ["Br", "4e", 0, 0, 0.1656], ["Cl", "4c", 0, 0.5, 0]], "relaxed_in": "r²SCAN+rVV10", "starting_structure": "a guess, made by putting other elements into another crystal's structure, and relaxing or resizing it with learned potentials"}, "ground_state": {"method": "r²SCAN+rVV10", "program": "dft", "energy_above_hull_meV_per_atom": 22, "magnetic_order": "ferromagnetic", "kind_of_order_is_decided_in_this_method": false}, "notes_on_the_results": {"notes": ["Every transition is moved up by 1.92 eV, which makes the least direct gap 3.01 eV, as in HSE06. That is also its band gap.", "The transition across r²SCAN+rVV10's least direct gap, at Γ, is weak: its Kane energy 2|p|²/m is 0.02 eV, as a mean over polarisations (0.03 across c and 0.00 along c). That is summed over the 2 transitions within about 0.03 eV of the lowest. No transition at that point up to 3.0 eV higher has a mean Kane energy of 1 eV.", "Some polarisation reaches 1 per μm at 3.04 eV, and at 3.55 eV all of them do, a spread of 0.51 eV. By axis, it is first reached at 3.04 eV across c and 3.55 eV along c.", "Up to 10 eV, the mean ε₂, smoothed by 0.1 eV, has peaks of 0.82 at 3.8 eV, 0.27 at 5.5 eV, 2.7 at 8.6 eV and 3.6 at 9.7 eV.", "Sunlight (AM1.5G) offers 1.8 mA/cm² above the band gap of 3.01 eV, of which a film 500 nm thick on a mirror, with no reflection at its front, absorbs 1.5. With only the radiative loss of a perfect absorber with that gap, a film's efficiency would be 3.8%. That is as uncertain as the absorption near the edge.", "The shift exceeds the gap that it corrects, so the strength of the absorption near the edge is uncertain. Where that absorption is strong, the index is uncertain too, even at long wavelengths. In a magnet one shift for all transitions is crude, and those within an ion's own shell, which colour many such crystals, are missing. r²SCAN+rVV10 misplaces the f levels of Eu, so the transitions from or to them are unreliable.", "The remaining notes are on the crystal's structure and ground state.", "The magnetic order is undecided, since the lowest states are too close to rank with confidence."]}, "run_times": {"this_property": ["HSE06 single point with band energies (7 atoms, 32 k-points, bands at 2 k-points, spin-polarised): 25 s on 16 vCPUs (Intel Xeon).", "r²SCAN+rVV10 single point with independent-particle optics (7 atoms, 288 k-points, 94 bands, k·p interpolation between the k-points, spin-polarised): 52 s on 16 vCPUs (Intel Xeon).", "r²SCAN+rVV10 single point with independent-particle optics (7 atoms, 288 k-points, 1 k-point for the optics, 25 empty bands, spin-polarised): 15 s on 16 vCPUs (AMD EPYC).", "Together these used 25 vCPU-minutes."]}}